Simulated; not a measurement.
{"formula": "Li4MoO5", "space_group": "P-1", "property": "orbital make-up of the electronic states", "method": {"name": "r²SCAN, with Löwdin's projections of the states", "program": "our DFT code", "known_error": "In our tests on 61 crystals, our DFT code and VASP agreed within 0.05 eV on a centre and 1 point on a share nine times in ten, but another choice of orbitals often changes a share by 10 to 60% of itself, and typically moves a centre by 0.1 eV, or by 0.3 for an early metal's d and 0.7 for a metal's p."}, "notes": ["Our DFT code projects the states on free atoms' orbitals, made orthogonal by Löwdin's method, and our own script averages over energy, so counts and shares are approximate.", "A shell's centre is the mean energy of the middle 80% of its filled states, over all its element's atoms, and its marks are the means around their 10% and 90% points. Its count includes its share of the bonds, so a formally empty shell has one too.", "What a shell has below the lowest energy that is counted, as in the 2s bands of N, O and F, is left out, so its count can be short.", "Energies are from the valence-band top, and states are counted down to −12 eV. A shell may have gaps between its marks, so its centre is a mean and needn't be a level. Weight in a distant band can pull a mark far out, and the centre too.", "The shares of the highest filled and the lowest empty state are means over any states that are degenerate with them. Those within 0.3 eV can differ, since a flatter band nearby can outweigh that state.", "The rest of the states lies in shells that aren't named, such as most elements' outer s, or in no orbital, as between the atoms. Most metals' empty p shells aren't projected on, so their neighbours' counts and shares take in part of that weight.", "The remaining notes are on the crystal's structure and ground state.", "A real form can lie above another if it is made at high pressure or temperature. DFT can also misrank two forms, as r²SCAN puts rutile above anatase, and hcp Co above bcc.", "In a wide-gap oxide of Ti, V, Nb, Ta, Mo or W, the gap in r²SCAN is typically 0 to 15% below the measured edge of absorption, by our tests."], "values": {"filled_shells": {"Mo 4d": {"electrons_per_atom": 3.4, "centre_eV": -4.21, "lower_mark_eV": -4.9, "upper_mark_eV": -2.7}, "O 2p": {"electrons_per_atom": 5.0, "centre_eV": -2.01, "lower_mark_eV": -4.5, "upper_mark_eV": -0.4}}, "shares_within_0.3_eV_of_the_valence_band_top_percent": {"O 2p": 98, "Mo 4d": 1, "the rest": 2}, "shares_within_0.3_eV_of_the_conduction_band_bottom_percent": {"Mo 4d": 62, "O 2p": 32, "the rest": 6}, "shares_of_the_highest_filled_state_percent": {"O 2p": 99, "the rest": 1}, "shares_of_the_lowest_empty_state_percent": {"Mo 4d": 64, "O 2p": 28, "the rest": 7}}, "structure": {"cell": {"a": 5.045, "b": 5.111, "c": 7.652, "alpha": 107.93, "beta": 102.26, "gamma": 101.52}, "sites": [["Li", "1a", 0, 0, 0], ["Li", "1f", 0.5, 0, 0.5], ["Li", "2i", 0.0784, 0.1872, 0.703], ["Li", "2i", 0.1878, 0.3844, 0.3886], ["Li", "2i", 0.2809, 0.6046, 0.0986], ["Mo", "2i", 0.3979, 0.7678, 0.7824], ["O", "2i", 0.0755, 0.6069, 0.8447], ["O", "2i", 0.1696, 0.8125, 0.5753], ["O", "2i", 0.2759, 0.0129, 0.2479], ["O", "2i", 0.3688, 0.1782, 0.9595], ["O", "2i", 0.4504, 0.4259, 0.6614]], "relaxed_in": "r²SCAN", "starting_structure": "a measured one from the Crystallography Open Database"}, "ground_state": {"method": "r²SCAN", "program": "our DFT code", "energy_above_hull_meV_per_atom": 11, "magnetic_order": "none"}, "notes_on_the_results": {"notes": ["The remaining notes are on the crystal's structure and ground state.", "The crystal lies 11 meV per atom above another structure of this formula, one from OQMD in space group C2/c."]}, "run_times": {"this_property": ["Our DFT code, r²SCAN single point with density of states (20 atoms, 144 k-points, 1,152-point k-mesh for the density of states): 36 s on 16 vCPUs (AMD EPYC)."]}}